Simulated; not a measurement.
{"formula": "CeFe4P12", "space_group": "Im-3", "property": "point defect", "of": {"defect": "Se on P's site"}, "method": {"name": "HSE06 supercell at one k-point, with the atoms held where r²SCAN left them after a search in PBEsol, and corrected for its size", "program": "VASP 6.6.1, with our DFT code for the band gap and the permittivities, and pydefect 0.10.1 for the correction"}, "notes": ["Charges from +1 to −1 were calculated, in a supercell of 68 atoms whose images lie 11.0 Å apart. There, at one mean-value k-point, away from Γ, VASP relaxed ten defect structures with PBEsol, and then, with r²SCAN, the best at each charge that the defect held. A relaxation stops, often at its first step in the second functional, once it is predicted to gain under 4 meV more in the first or 8 meV in the second, and that gain is counted. One that runs out of steps may have up to 50 meV left. The size correction (after Kumagai and Oba) uses a static permittivity of 38.", "HSE06 may make the gap of a non-magnetic compound of Fe far too wide, as it does pyrite's by over 1 eV, so levels may lie nearer one edge or both than is given.", "The remaining notes are on the crystal's structure and ground state.", "r²SCAN leaves the 4f electron of trivalent Ce at the Fermi level, which can make an insulator a metal. A partly filled 4f shell has several states in r²SCAN, and a calculation can end in one that is up to 0.1 eV per atom above the lowest."], "caution": "Some of these results are doubtful; see the notes after them.", "structure": {"cell": {"a": 7.761}, "sites": [["Ce", "2a", 0, 0, 0], ["Fe", "8c", 0.25, 0.25, 0.25], ["P", "24g", 0, 0.151, 0.3513]], "relaxed_in": "r²SCAN", "starting_structure": "a calculated one from the Materials Project"}, "values": {"host_band_gap_eV": 1.15, "stable_charges": null, "transition_levels": null}, "ground_state": {"method": "r²SCAN", "program": "our DFT code", "energy_above_hull_meV_per_atom": 0, "magnetic_order": "none"}, "notes_on_the_results": {"notes": ["VASP then ran HSE06 on three of the defect's structures and on the perfect cell, with the atoms held. Those are the states that were stable in r²SCAN or might become so, and the hybrid hasn't tested any other charge. The valence-band top is the perfect cell's highest level, moved by r²SCAN's step from its k-point to the true top, and the gap of 1.2 eV is HSE06's by our DFT code.", "The defect seems to be neutral at every Fermi level, with no level found in the gap. No positive state was found to be stable in the gap. No negative state was found to be stable in the gap.", "Counting from the valence-band top, the study from r²SCAN's energies, in the same gap, has (+1/0) at 0.90 eV.", "At a charge of 0, with one unpaired electron and 76% of the atoms' spin on four Ce, it has 2 Fe at 2.28 Å and 2 P at 2.42 to 2.47 Å, where P had 2 Fe at 2.23 Å and 2 P at 2.31 to 2.34 Å.", "At a charge of 0, HSE06 leaves a force of 0.7 eV/Å, net of any in the perfect cell, on an atom, so that state might gain up to some tenths of an eV by relaxing.", "At a charge of 0 the host's own atoms have taken moments in the hybrid, which the runs without spin lack. That can make it far too stable, so these levels and energies can't be trusted. Much of the conduction-band bottom lies on Ce, whose 4f levels r²SCAN misplaces, so the defect's levels are less sure than usual. This method has missed carriers that trap themselves on low-spin Co in its oxides, so it may miss one on Fe here, and a level near a band edge may in truth be deeper. At a charge of −1 the extra electrons spread widely from each of the search's usual starting structures that settled in PBEsol, whose conduction band lies too low. A DX centre isn't ruled out.", "In our runs such a defect very seldom keeps an odd electron at every Fermi level, so another stable charge and its level may well have been missed. Only the nearest neighbours are listed, so longer bonds may be left out.", "The remaining notes are on the crystal's structure and ground state.", "At its size, the gap in r²SCAN is typically 20 to 40% too narrow, by our tests, and can be under half the real one."], "on_the_method": {"known_error": "Twenty donors' levels were 0.13 eV from measured ones on average, but the eight deeper than 0.1 eV were 0.3 off and the worst 1.2."}}, "run_times": {"this_property": ["Our DFT code, r²SCAN single point (17 atoms, 4×4×4 k-mesh): 22 s on 4 vCPUs (Intel Xeon Platinum 8175M).", "Our DFT code, HSE06 single point with band energies (17 atoms, 4×4×4 k-mesh, bands at 1 k-point): 54 s on 16 vCPUs (Intel Xeon).", "Our DFT code, r²SCAN single point with band energies (17 atoms, 5×5×5 k-mesh, bands at 4 k-points): 10 s on 4 vCPUs (Intel Xeon).", "Our DFT code, r²SCAN DFPT Γ-point phonons, permittivity and Born charges with their ground state (17 atoms, 6×6×6 k-mesh, 8×8×8 k-mesh for the field's response in a reduced basis): 9.9 min on 16 vCPUs (AMD EPYC).", "pydefect, finite-size charge corrections, 15 runs: 2 to 4 s each on 4 vCPUs (AMD EPYC), summing to 35 s.", "Its runs, timed or not, include those on the perfect crystal, and the semilocal search for the defect's structures."]}}